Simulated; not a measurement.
{"formula": "BaCaMnTe3", "space_group": "Cmcm", "property": "electric field gradients and quadrupole couplings", "method": {"name": "r²SCAN+rVV10", "program": "our DFT code", "known_error": "In our tests on 74 crystals, none a known magnet or with a U, 83 quadrupole couplings lay typically 10% from the measured ones, but small ones can be far off, and in four salts with nearly degenerate d orbitals Fe's Mössbauer splittings were mostly 1.6 to 3 times too large."}, "notes": ["The gradients are for atoms at rest. Vzz is the tensor's principal value of largest size. A coupling is the size of eQVzz/h, for the isotope's tabulated quadrupole moment Q (Stone, IAEA, INDC(NDS)-0833, 2021). A site's number counts its element's sites in the structure's order.", "Spin–orbit coupling is left out, which can move the gradients at and beside Te. In our tests it moved some heavy elements' by next to nothing, and Bi's in Bi₂Se₃ by over half.", "The gradients are those of the magnetic state, whose order, uneven filling of the orbitals or slight distortion can give a site a gradient or an asymmetry that the structure's symmetry forbids. Where it makes a site's atoms differ, the largest is given. An NQR line leaves out the hyperfine field of that order, which would split it.", "The remaining notes are on the crystal's structure and ground state.", "Without a U, the gap in r²SCAN+rVV10 of a compound with moments on an open d shell can be several times too narrow.", "With spin–orbit coupling a gap in r²SCAN+rVV10 is usually too narrow, so it needn't be nearer the real one than the gap without.", "r²SCAN+rVV10 can choose the wrong magnetic order, or give one to a crystal that really has none."], "caution": "Some of these results are doubtful; see the notes after them.", "values": {"sites": {"Ba": {"Vzz_1e21_V_per_m2": -3.58, "asymmetry": 0.12, "isotope": "137Ba", "quadrupole_coupling_size_MHz": 20.5, "highest_NQR_line_MHz": 10.3}, "Ca": {"Vzz_1e21_V_per_m2": 0.163, "asymmetry": 0.5, "isotope": "43Ca", "quadrupole_coupling_size_MHz": 0.161, "highest_NQR_line_MHz": 0.034}, "Mn": {"Vzz_1e21_V_per_m2": -2.09, "asymmetry": 0.6, "Vzz_axis": "along c", "isotope": "55Mn", "quadrupole_coupling_size_MHz": 16.7, "highest_NQR_line_MHz": 4.72}, "Te1": {"Vzz_1e21_V_per_m2": -12.0, "asymmetry": 0.97}, "Te2": {"Vzz_1e21_V_per_m2": 9.6, "asymmetry": 0.02}}}, "structure": {"cell": {"a": 4.559, "b": 15.016, "c": 11.677}, "sites": [["Ba", "4c", 0, 0.2487, 0.25], ["Ca", "4a", 0, 0, 0], ["Mn", "4c", 0, 0.532, 0.25], ["Te", "4c", 0, 0.9273, 0.25], ["Te", "8f", 0, 0.3604, 0.565]], "relaxed_in": "r²SCAN+rVV10", "starting_structure": "a calculated one from the Open Quantum Materials Database"}, "ground_state": {"method": "r²SCAN+rVV10", "program": "our DFT code", "energy_above_hull_meV_per_atom": 10, "magnetic_order": "antiferromagnetic"}, "repeats": [{"of": "a calculation of field gradients", "report": ["Electric field gradients at Mn, by VASP in r²SCAN+rVV10, for the crystal at rest. Vzz is the tensor's principal value of largest size, in 10²¹ V/m², and η its asymmetry. C_Q is the size of eQVzz/h, for ⁵⁵Mn, which has spin 5/2 and Q = +330 mb. Every atom is held where it was in our DFT code's calculation of the field gradients.", "Mn: Vzz = −2.16 along c and η = 0.62, so ⁵⁵Mn has C_Q = 17.2 MHz and its highest NQR line at 4.85 MHz.", "Vzz at other sites: Ba −3.50, Ca +0.16, Te1 −11.4 (with η = 0.95, so of unsure sign), Te2 +9.04.", "Spin–orbit coupling is left out, which can move the gradients at and beside Te.", "In our tests in r²SCAN, gradients of over 10²¹ V/m² differed between the two codes by 2.5% in the median, and by 14% or more at one site in ten.", "The number of sites follows from the structure, which the repeat holds, so it isn't checked."]}], "notes_on_the_results": {"notes": ["By Löwdin's projections, Mn's d orbitals hold 5.41 electrons, and dxy + dx²−y² − (dxz + dyz)/2 − dz² is −0.03, with z along the axis of Vzz. These counts move charge from anions to cations, so they compare only between sites with like neighbours, and to about 0.03 electron. A positive imbalance makes Vzz more positive, but uneven p orbitals, which aren't counted, often outweigh it.", "Where the asymmetry is near 1, Vzz's sign and axis say little.", "The remaining notes are on the crystal's structure and ground state.", "The ground state's band edges weren't searched for again with spin–orbit coupling, so its gap with that may be too wide."]}, "run_times": {"this_property": ["Our DFT code, r²SCAN+rVV10 single point with electric field gradients (24 atoms, 48 k-points, spin-polarised): 2.0 min on 16 vCPUs (AMD EPYC).", "Our DFT code, r²SCAN+rVV10 single point (24 atoms, 48 k-points, spin-polarised): 1.9 min on 16 vCPUs (AMD EPYC).", "Together these used 62 vCPU-minutes."]}}